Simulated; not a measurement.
{"formula": "K2MgSiTe4", "space_group": "I-42m", "property": "Bader charges", "method": {"name": "r²SCAN+rVV10, with Bader's analysis of the density", "program": "our DFT code", "known_error": "In our tests on over 100 crystals, our DFT code's and VASP's mean charges of an element differed by 0.01 e in the median, and by about 0.3 e at most, in perchlorates, where our DFT code's match a calculation with all the electrons."}, "notes": ["A Bader charge is not an oxidation state: in a salt it's usually smaller, and in an alloy it also counts how the atoms share the space.", "Our own script averages the atoms' charges, and gives any maximum of the density on a bond between two like atoms of a non-metal or metalloid to those atoms.", "The values leave out spin–orbit coupling.", "The remaining notes are on the crystal's structure and ground state.", "The gap in r²SCAN+rVV10 is typically 20 to 30% too narrow, by our tests.", "With spin–orbit coupling a gap in r²SCAN+rVV10 is usually too narrow, so it needn't be nearer the real one than the gap without."], "values": {"mean_charges_e": {"K": 0.79, "Mg": 1.6, "Si": 0.85, "Te": -1.01}, "mean_basin_volumes_Å3": {"K": 21.4, "Mg": 7.7, "Si": 16.1, "Te": 47.8}}, "structure": {"cell": {"a": 8.534, "c": 7.084}, "sites": [["K", "4c", 0, 0.5, 0], ["Mg", "2a", 0, 0, 0], ["Si", "2b", 0, 0, 0.5], ["Te", "8i", 0.1661, 0.1661, 0.2793]], "relaxed_in": "r²SCAN+rVV10", "starting_structure": "a calculated one from the Alexandria database"}, "ground_state": {"method": "r²SCAN+rVV10", "program": "our DFT code", "energy_above_hull_meV_per_atom": 0, "magnetic_order": "none"}, "run_times": {"this_property": ["Our DFT code, r²SCAN+rVV10 single point with Bader charges (8 atoms, 144 k-points): 29 s on 4 vCPUs (Intel Xeon)."]}}